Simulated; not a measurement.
{"formula": "Ca3Mn2N4", "space_group": "Pnna", "property": "magnetic ordering temperature, exchange couplings and magnons", "method": {"name": "r²SCAN linear response, with a classical Monte Carlo", "program": "The DFT code and UppASD 6.0.2"}, "notes": ["These values belong to the calculated collinear order, which may well not be the real one, and another order would have others.", "The spins are turned slightly, with all the electrons free to relax, and the energy is mapped on E = −Σ J e·e over pairs of unit vectors, so a positive J favours parallel spins.", "The model leaves out anisotropy, which can hold a collinear order against a small gain.", "The Curie–Weiss temperature is much rougher than an ordering temperature, and can have the wrong sign where couplings compete.", "A coupling's neighbours are the number of such pairs that an atom of its first site has, on average.", "An element's sites are numbered as they come in the structure.", "The remaining notes are on the crystal's structure and ground state.", "r²SCAN can choose the wrong magnetic order, or give one to a crystal that really has none."], "caution": "Some of these results are doubtful; see the notes after them.", "structure": {"cell": {"a": 5.605, "b": 9.701, "c": 9.024}, "sites": [["Ca", "4c", 0.25, 0, 0.0992], ["Ca", "8e", 0.1107, 0.1562, 0.4152], ["Mn", "4c", 0.25, 0, 0.7667], ["Mn", "4d", 0.6363, 0.25, 0.25], ["N", "8e", 0.0018, 0.0816, 0.6627], ["N", "8e", 0.1254, 0.64, 0.6229]], "relaxed_in": "r²SCAN", "starting_structure": "a calculated one from the Materials Project"}, "values": {"neel_temperature_K": 104, "mean_field_temperature_K": 550, "curie_weiss_temperature_K": -646, "model_keeps_the_order": false, "magnon_bandwidth_meV": null, "mean_spins_with_what_they_induce_μB": {"Mn1": 1.96, "Mn2": 3.88}, "chief_couplings": [{"pair": "Mn1–Mn2", "distance_Å": 2.51, "neighbours": 2, "spins": "opposed", "J_meV": -75.7}, {"pair": "Mn1–Mn2", "distance_Å": 5.44, "neighbours": 2, "spins": "half opposed", "J_meV": -2.6}, {"pair": "Mn1–Mn1", "distance_Å": 4.86, "neighbours": 2, "spins": "parallel", "J_meV": -9.4}, {"pair": "Mn2–Mn2", "distance_Å": 5.01, "neighbours": 2, "spins": "parallel", "J_meV": -5.4}, {"pair": "Mn2–Mn2", "distance_Å": 5.31, "neighbours": 4, "spins": "half opposed", "J_meV": -1.7}, {"pair": "Mn2–Mn2", "distance_Å": 6.5, "neighbours": 2, "spins": "opposed", "J_meV": -4.8}, {"pair": "Mn2–Mn2", "distance_Å": 6.8, "neighbours": 2, "spins": "half opposed", "J_meV": -3.5}, {"pair": "Mn2–Mn2", "distance_Å": 6.8, "neighbours": 2, "spins": "half opposed", "J_meV": -0.1}]}, "ground_state": {"method": "r²SCAN", "program": "dft", "energy_above_hull_meV_per_atom": 19, "magnetic_order": "antiferromagnetic"}, "notes_on_the_results": {"notes": ["In this calculation it is an insulator, with a gap of 0.49 eV. That is judged on a k-mesh, between whose points so narrow a gap may close.", "All of one atom's couplings add up to: Mn1 +128, Mn2 +155 meV. In such a sum each counts as positive where it favours this order. The model fades them out between 7 and 14 Å, and each sum is of the faded ones, though the chief couplings are given whole. In the model, parallel spins lie 166 meV per spin above this order, with the structure held.", "Cooled in UppASD, the model ends in a spiral or canted state, 0.15 meV per spin below this order. That gain is 0.2% of the cooled state's energy. In that state the Mn1–Mn2 pairs at 5.44 Å that are opposed in this order have a mean cosine of +0.15, and the Mn1–Mn2 pairs at 5.44 Å that are parallel in this order have a mean cosine of +0.15.", "In a classical Monte Carlo (UppASD) the cooled state orders at 104 K, against 550 K in mean field. That state isn't the collinear order that was calculated, but is nearly level with it and has no net moment either, so its temperatures are taken for the crystal's. In one direction its order has next to no stiffness, since its layers or chains are hardly coupled or since couplings cancel, and a lone layer or chain of such spins never quite orders. So the Monte Carlo's figure is only an estimate: the temperature at which the order spreads across the finite sample that was simulated, or across one of its layers. Whether and where the real crystal orders would depend on its anisotropy and on quantum fluctuations, which are left out.", "The response is on a k-mesh of 36 points, with a smearing of 0.05 eV.", "With the same couplings, quantum spins that all had one S would have mean-field and Curie–Weiss temperatures (S + 1)/S times as large as these classical ones. But the model's moments differ in size, and if the real spins do too, no such factor holds.", "For Cr, Mn, Fe and Ni, r²SCAN's couplings are usually too strong (judging by Alaei et al., arXiv:2504.15764). Classical spins order too low, which partly hides that in the temperature.", "The remaining notes are on the crystal's structure and ground state.", "Without a U, the gap in r²SCAN of a compound with moments on an open d shell can be several times too narrow."]}, "run_times": {"this_property": ["r²SCAN single point (72 atoms, 16 k-points, spin-polarised, light settings): 16 s on 16 vCPUs (AMD EPYC).", "r²SCAN single point with exchange couplings (72 atoms, 36 k-points, spin-polarised): 22 min on 60 vCPUs (Intel Xeon).", "UppASD, classical Heisenberg Monte Carlo temperature scan with the model's ground state and spin waves (16 spins and 1,416 couplings per cell, supercells of some thousands of spins): 19 min on 2 vCPUs (AMD EPYC).", "Together these used 22 vCPU-hours."]}}